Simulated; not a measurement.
{"layers_of": "CH3", "formula": "CH3", "series": "Only the coverage changes.", "face": "NbSi₂(10-12)", "about": "Part of a network of reactions for the thermal atomic layer deposition of NbSi2 on itself. The slab was cut from the crystal at rev-vdW-DF2's lattice (a = 4.810, c = 6.607 Å), and is 7.6 Å thick, with its lowest 52% of atoms held and Si outermost. In rev-vdW-DF2 it had the lowest surface energy, by only 1 to 3%, of 24 endings of 6 low-index faces that aren't polar, each in its smallest cell, at chemical potentials midway between those of the film's equilibria with its two neighbouring solids. In rev-vdW-DF2's tests of this slab with Cl, CO and an adatom, a finer k-mesh than the energies' moved an energy of adsorption by up to 0.006 eV (0.5%), a wider cell (where the site was the same) by 0.01 eV (1.0%), and more held layers by 0.03 eV (2.5%), where the percentages are of those energies' mean size.", "method": "Plane-wave PAW DFT in our DFT code. rev-vdW-DF2 made the structures and vibrations, from starts that learned potentials proposed, and r²SCAN+rVV10, optB88-vdW and RPBE are single points on those structures. optB88-vdW is close kin to rev-vdW-DF2, so their agreement shows little. RPBE has no dispersion, so it binds large fragments too weakly, to the slab and to each other. A star marks what is adsorbed. Energies are electronic, with no zero-point energy unless they say so. PET-MAD ran with D3 dispersion. The slab is Nb27Si60, with its lowest 45 atoms held, in a cell of 1.53 nm² by 25 Å, with a dipole correction. Its k-mesh is 2×2 shifted for structures and 3×3 shifted for energies, which are extrapolated from a Gaussian smearing of 0.2 eV. Each energy had a search for lower electronic states. rev-vdW-DF2's also tested for a magnet, and the other methods have spin only where it found one. Each layer is the lowest that was found with every copy whole and touching the slab, and with no atom of the slab over about 1.8 Å from its site. It has to repeat with the cell, so an order that doesn't fit is missed. Copies may not come within bonding distance, of about 1.25 single bonds, except by metal, Si or B atoms, or as bare P. Nothing here tests a layer against breaking up, or against a compound of the film.", "known_errors": ["Against 9 binding energies of H, O and small molecules on Ru, Rh and Ir, derived from measurements, the mean absolute error was 0.33 eV (29% of the mean size) in rev-vdW-DF2, 0.49 (43%) in r²SCAN+rVV10, 0.33 (29%) in optB88-vdW and 0.29 (25%) in RPBE. In rev-vdW-DF2, all of them were too strong. RPBE's error is mostly that of NH₃ and two alkanes, which it binds too weakly or not at all. In rev-vdW-DF2, 7 differences between them of over 0.2 eV (0.61 on average) were 25% off, and 100% had the right sign. So rev-vdW-DF2 missed our pass mark (0.2 eV and 25%, with differences under 50% off and 85% right in sign). Trends between faces are barely tested. No measured case had a halogen, a precursor or a large ligand, or was on Mo or a compound.", "Against the 7 densest layers seen in vacuum on Ru and Rh, the mean absolute error was 0.10 of a layer (17% of the mean size) in rev-vdW-DF2, 0.14 (23%) in r²SCAN+rVV10, 0.10 (17%) in optB88-vdW and 0.08 (14%) in RPBE. Ours end where one more molecule binds by under 30 kT, partly at assumed temperatures, and Cl's and Br's were 56% and 31% too dense in rev-vdW-DF2, though slow sticking may limit the measured ones. Against 2 measured falls of binding with coverage on Ru, the mean absolute error was 0.18 eV (41% of the mean size) in rev-vdW-DF2, 0.15 (34%) in r²SCAN+rVV10, 0.18 (40%) in optB88-vdW and 0.07 (16%) in RPBE. So rev-vdW-DF2 met our pass mark (20% in the layers, and 0.2 eV and 50% in the falls). No measured case was of a large ligand, or on Mo or a compound.", "For 42 random fragments and faces, a search twice as long from another seed differed by 0.010 eV a copy on average over 216 counts (4% of their mean change with coverage), and 0.24 at worst, where no atom of the slab had moved by over 0.8 Å. Where one had, it was 0.037 eV a copy on average over 69 counts (11% of their mean change with coverage), and 0.23 at worst.", "In 54 random cases with no spin in the narrower cells, VASP's r²SCAN+rVV10 gave the changes in a copy's mean energy with coverage within 0.011 eV of this program's on average (2.4% of their mean size), and 0.05 eV at worst."], "search": "At each count the learned potential PET-MAD began 80 to 128 relaxations, of ordered and random arrangements and of changes to the lowest. Another learned potential also ranked the lowest, with short anneals. DFT relaxed up to 5 of each count, and a lower one may exist.", "reaction": "CH3(g) → CH3*", "how_to_read": "A further copy's energy is the mean for those added since the row before. Structures have z from the clean slab's highest atom, and leave out H. Distances between copies leave out H. Only the last listed copy vibrates, with everything else still, and it needn't be a typical one.", "clean_face_in_rev-vdW-DF2": {"sides_Å": [[14.34, 0.0], [-4.66, 10.7]], "repeats_of_its_smallest_cell": 3, "work_function_eV": 4.98, "highest_atoms_Å": "Si 5.95 6.00 -2.35; Si 2.73 2.43 -2.35; Si 9.18 9.56 -2.35; Si 8.94 4.89 -1.90; Si 5.71 1.33 -1.90; Si -2.18 8.46 -1.90; Si 10.46 1.90 -1.39; Si 2.58 9.04 -1.39; Si -0.65 5.47 -1.39; Nb 6.76 8.52 -1.57; Nb 3.54 4.95 -1.57; Nb 0.31 1.38 -1.57; Nb 6.58 3.77 -1.20; Nb 3.36 0.20 -1.20; Nb 9.81 7.34 -1.20; Nb 7.97 0.89 -0.74; Nb 0.08 8.02 -0.74; Nb 11.19 4.45 -0.74; Si 12.27 0.23 -0.66; Si 4.38 7.36 -0.66; Si 1.15 3.80 -0.66; Si 7.43 6.20 -0.40; Si 4.20 2.64 -0.40; Si -3.68 9.77 -0.40; Si 4.93 9.74 -0.03; Si 1.70 6.17 -0.03; Si 12.81 2.60 -0.03; Si 8.92 3.30 0.00; Si 1.03 10.43 0.00; Si -2.19 6.86 0.00"}, "layers": [{"copies": 1, "per_nm²": 0.7, "each_further_copy_eV": {"rev-vdW-DF2": -2.55, "r²SCAN+rVV10": -2.52, "optB88-vdW": -2.48, "RPBE": -2.03, "range": "0.52 eV, 22% of their mean size (0.07 eV without RPBE)", "signs": "agree"}, "in_rev-vdW-DF2": {"copies_by_their_bonds": {"C to 1 Nb and 1 Si; H to 1 Nb": 1}, "bonds_to_the_slab_Å": {"C–Nb": "2.67", "C–Si": "1.92", "H–Nb": "2.18"}, "mean_bader_charge_e": -0.66, "work_function_eV": 4.68, "largest_move_of_a_slab_atom_Å": 0.1, "the_last_copy's_wavenumbers_cm-1": "148 228 242 496 690 743 1277 1303 1418 2612 2966 3032", "structure_Å": "C 6.56 0.40 1.48"}}, {"copies": 4, "per_nm²": 2.6, "each_further_copy_eV": {"rev-vdW-DF2": -2.5, "r²SCAN+rVV10": -2.47, "optB88-vdW": -2.45, "RPBE": -1.96, "range": "0.54 eV, 23% of their mean size (0.05 eV without RPBE)", "signs": "agree"}, "mean_of_all_copies_eV": {"rev-vdW-DF2": -2.52, "r²SCAN+rVV10": -2.48, "optB88-vdW": -2.45, "RPBE": -1.98}, "in_rev-vdW-DF2": {"copies_by_their_bonds": {"C to 1 Nb and 1 Si; H to 1 Nb": 4}, "bonds_to_the_slab_Å": {"C–Nb": "2.68 to 2.77", "C–Si": "1.92 to 1.93", "H–Nb": "2.17 to 2.24"}, "to_the_nearest_other_copy_Å": "3.54 to 4.82", "mean_bader_charge_e": -0.69, "work_function_eV": 3.98, "largest_move_of_a_slab_atom_Å": 0.15, "the_last_copy's_wavenumbers_cm-1": "164 235 251 500 687 757 1280 1308 1426 2554 2976 3042", "structure_Å": "C 6.53 0.42 1.47; C 6.64 5.35 1.08; C -1.35 7.54 1.47; C 9.83 3.86 1.48"}}, {"copies": 6, "per_nm²": 3.9, "each_further_copy_eV": {"rev-vdW-DF2": -2.44, "r²SCAN+rVV10": -2.35, "optB88-vdW": -2.41, "RPBE": -1.95, "range": "0.49 eV, 21% of their mean size (0.09 eV without RPBE)", "signs": "agree"}, "mean_of_all_copies_eV": {"rev-vdW-DF2": -2.49, "r²SCAN+rVV10": -2.44, "optB88-vdW": -2.44, "RPBE": -1.97}, "in_rev-vdW-DF2": {"copies_by_their_bonds": {"C to 1 Nb and 1 Si; H to 1 Nb": 5, "C to 1 Si": 1}, "bonds_to_the_slab_Å": {"C–Nb": "2.68 to 2.78", "C–Si": "1.92 to 1.93", "H–Nb": "2.14 to 2.24"}, "to_the_nearest_other_copy_Å": "3.54 to 4.81", "mean_bader_charge_e": -0.69, "work_function_eV": 3.79, "largest_move_of_a_slab_atom_Å": 0.27, "the_last_copy_is_bonded": "C to 1 Nb and 1 Si; H to 1 Nb", "the_last_copy's_wavenumbers_cm-1": "168 240 254 498 686 755 1279 1308 1427 2548 2974 3039", "structure_Å": "C 3.42 1.79 1.09; C 6.65 5.34 1.09; C 6.66 0.31 1.45; C -1.35 7.55 1.48; C 5.44 9.49 2.00; C 9.83 3.84 1.48"}}, {"copies": 8, "per_nm²": 5.2, "each_further_copy_eV": {"rev-vdW-DF2": -2.45, "r²SCAN+rVV10": -2.36, "optB88-vdW": -2.43, "RPBE": -1.94, "range": "0.51 eV, 22% of their mean size (0.09 eV without RPBE)", "signs": "agree"}, "mean_of_all_copies_eV": {"rev-vdW-DF2": -2.48, "r²SCAN+rVV10": -2.42, "optB88-vdW": -2.44, "RPBE": -1.96}, "in_rev-vdW-DF2": {"copies_by_their_bonds": {"C to 1 Nb and 1 Si; H to 1 Nb": 6, "C to 1 Si": 2}, "bonds_to_the_slab_Å": {"C–Nb": "2.68 to 2.76", "C–Si": "1.92 to 1.93", "H–Nb": "2.14 to 2.22"}, "to_the_nearest_other_copy_Å": "3.55 to 3.84", "mean_bader_charge_e": -0.69, "work_function_eV": 3.63, "largest_move_of_a_slab_atom_Å": 0.36, "the_last_copy_is_bonded": "C to 1 Si", "the_last_copy's_wavenumbers_cm-1": "114 128 150 501 704 720 1192 1389 1397 2920 2996 3005", "structure_Å": "C 9.87 8.92 1.09; C 3.44 1.79 1.09; C 6.66 5.35 1.09; C 9.89 3.85 1.46; C -1.28 7.42 1.48; C 6.66 0.30 1.46; C 13.33 2.35 2.00; C 5.51 9.54 2.00"}}, {"copies": 10, "per_nm²": 6.5, "mean_of_all_copies_eV": {"rev-vdW-DF2": -2.39, "r²SCAN+rVV10": -2.34, "optB88-vdW": -2.36, "RPBE": -1.87}, "in_rev-vdW-DF2": {"copies_by_their_bonds": {"C to 1 Nb and 1 Si; H to 1 Nb": 6, "C to 1 Si": 4}, "bonds_to_the_slab_Å": {"C–Nb": "2.67 to 2.78", "C–Si": "1.91 to 1.93", "H–Nb": "2.12 to 2.23"}, "to_the_nearest_other_copy_Å": "3.35 to 3.86", "mean_bader_charge_e": -0.69, "work_function_eV": 3.54, "largest_move_of_a_slab_atom_Å": 1.09, "the_last_copy_is_bonded": "C to 1 Nb and 1 Si; H to 1 Nb", "the_last_copy's_wavenumbers_cm-1": "173 239 255 502 681 790 1289 1299 1441 2464 2968 3032", "structure_Å": "C 6.66 5.33 1.10; C -0.49 3.11 2.21; C 11.86 0.47 1.22; C 6.57 0.37 1.44; C -1.23 7.37 1.46; C 9.94 8.91 1.10; C 4.71 9.09 2.02; C 3.38 1.81 1.09; C 2.31 5.93 2.00; C 9.90 3.79 1.46"}}, {"copies": 12, "per_nm²": 7.8, "mean_of_all_copies_eV": {"rev-vdW-DF2": -2.25, "r²SCAN+rVV10": -2.18, "optB88-vdW": -2.23, "RPBE": -1.69}, "in_rev-vdW-DF2": {"copies_by_their_bonds": {"C to 1 Si": 6, "C to 1 Nb and 1 Si; H to 1 Nb": 5, "C to 1 Nb": 1}, "bonds_to_the_slab_Å": {"C–Nb": "2.35 to 2.74", "C–Si": "1.91 to 1.93", "H–Nb": "2.13 to 2.22"}, "to_the_nearest_other_copy_Å": "2.91 to 3.88", "mean_bader_charge_e": -0.67, "work_function_eV": 3.68, "largest_move_of_a_slab_atom_Å": 1.53, "the_last_copy_is_bonded": "C to 1 Nb and 1 Si; H to 1 Nb", "the_last_copy's_wavenumbers_cm-1": "225 236 283 506 678 778 1282 1306 1433 2490 2975 3031", "structure_Å": "C 3.02 0.15 1.28; C 9.85 8.81 1.02; C 1.00 4.26 1.38; C 2.77 6.99 2.24; C 12.48 3.03 1.16; C 6.65 0.22 1.46; C 9.59 4.06 1.47; C 13.90 0.89 2.51; C 6.57 5.46 1.07; C 4.13 3.03 1.66; C 5.61 9.65 2.04; C 13.14 7.34 1.46"}}, {"copies": 14, "per_nm²": 9.1, "mean_of_all_copies_eV": {"rev-vdW-DF2": -2.11, "r²SCAN+rVV10": -2.03, "optB88-vdW": -2.09, "RPBE": -1.52}, "in_rev-vdW-DF2": {"copies_by_their_bonds": {"C to 1 Nb and 1 Si; H to 1 Nb": 6, "C to 1 Si": 6, "C to 1 Nb": 1, "C to 1 Si; H to 1 Nb": 1}, "bonds_to_the_slab_Å": {"C–Nb": "2.39 to 2.78", "C–Si": "1.91 to 2.01", "H–Nb": "2.13 to 2.26"}, "to_the_nearest_other_copy_Å": "2.77 to 3.43", "mean_bader_charge_e": -0.65, "work_function_eV": 3.57, "largest_move_of_a_slab_atom_Å": 1.49, "the_last_copy_is_bonded": "C to 1 Si", "the_last_copy's_wavenumbers_cm-1": "162 198 237 484 711 726 1199 1393 1406 2924 3002 3003", "structure_Å": "C -1.67 10.64 1.35; C 8.52 1.82 1.54; C 0.96 6.18 1.24; C 5.36 3.11 1.22; C 5.50 9.55 2.06; C 4.13 6.41 0.65; C -2.15 6.87 1.95; C 1.90 3.14 1.94; C 9.82 8.86 0.99; C 7.26 6.45 1.63; C 13.73 0.89 2.53; C 12.65 3.20 1.12; C 9.72 4.31 1.42; C 1.42 10.05 1.97"}}, {"copies": 15, "per_nm²": 9.8, "mean_of_all_copies_eV": {"rev-vdW-DF2": -2.04, "r²SCAN+rVV10": -1.96, "optB88-vdW": -2.02, "RPBE": -1.43}, "in_rev-vdW-DF2": {"copies_by_their_bonds": {"C to 1 Nb and 1 Si; H to 1 Nb": 7, "C to 1 Si": 7, "C to 1 Si; H to 1 Nb": 1}, "bonds_to_the_slab_Å": {"C–Nb": "2.57 to 2.75", "C–Si": "1.91 to 2.00", "H–Nb": "2.03 to 2.28"}, "to_the_nearest_other_copy_Å": "2.76 to 3.30", "mean_bader_charge_e": -0.67, "work_function_eV": 3.54, "largest_move_of_a_slab_atom_Å": 1.49, "the_last_copy_is_bonded": "C to 1 Si", "the_last_copy's_wavenumbers_cm-1": "171 199 281 514 703 777 1203 1392 1404 2926 3004 3044", "structure_Å": "C 12.66 3.19 1.09; C 9.58 8.79 0.94; C 9.74 4.34 1.42; C 7.19 6.46 1.60; C 0.87 10.47 2.03; C 4.12 6.21 0.55; C 2.36 -0.46 1.20; C 1.97 3.11 1.90; C 5.38 3.14 1.18; C -2.16 6.86 1.95; C 0.90 6.14 1.25; C 3.55 8.80 2.16; C 8.43 1.92 1.57; C -0.62 0.92 2.50; C 6.00 10.11 1.98"}}, {"copies": 17, "per_nm²": 11.1, "mean_of_all_copies_eV": {"rev-vdW-DF2": -1.82, "r²SCAN+rVV10": -1.72, "optB88-vdW": -1.79, "RPBE": -1.17}, "in_rev-vdW-DF2": {"copies_by_their_bonds": {"C to 1 Nb and 1 Si; H to 1 Nb": 7, "C to 1 Si": 7, "C to 1 Nb and 1 Si; H to 1 Nb (×2)": 1, "C to 1 Si; H to 1 Nb": 1, "C to 2 Nb; H to 1 Nb": 1}, "bonds_to_the_slab_Å": {"C–Nb": "2.37 to 2.69", "C–Si": "1.86 to 1.99", "H–Nb": "2.03 to 2.28"}, "to_the_nearest_other_copy_Å": "2.70 to 3.22", "mean_bader_charge_e": -0.67, "work_function_eV": 3.43, "largest_move_of_a_slab_atom_Å": 1.59, "the_last_copy_is_bonded": "C to 1 Nb and 1 Si; H to 1 Nb", "the_last_copy's_wavenumbers_cm-1": "260 293 341 497 657 769 1269 1326 1436 2757 2998 3063", "structure_Å": "C 3.40 1.72 1.01; C 4.21 10.13 1.26; C -3.98 10.16 1.59; C 4.96 7.25 2.06; C 8.99 3.10 2.24; C 3.18 4.62 2.40; C 11.53 5.72 1.63; C 11.38 1.34 2.69; C 0.62 2.98 0.36; C 7.38 9.99 0.37; C -1.08 3.28 2.71; C 6.83 5.18 1.02; C 8.75 7.10 1.18; C 1.50 6.74 1.30; C 6.51 2.18 0.85; C 1.03 10.18 2.01; C -1.38 8.02 1.37"}}, {"copies": 18, "per_nm²": 11.7, "mean_of_all_copies_eV": {"rev-vdW-DF2": -1.68, "r²SCAN+rVV10": -1.58, "optB88-vdW": -1.66, "RPBE": -1.01}, "in_rev-vdW-DF2": {"copies_by_their_bonds": {"C to 1 Si": 8, "C to 1 Nb and 1 Si; H to 1 Nb": 5, "C to 1 Nb and 1 Si; H to 1 Nb (×2)": 2, "C to 1 Nb": 2, "C to 1 Si; H to 1 Nb": 1}, "bonds_to_the_slab_Å": {"C–Nb": "2.31 to 2.63", "C–Si": "1.85 to 1.97", "H–Nb": "2.01 to 2.27"}, "to_the_nearest_other_copy_Å": "2.75 to 3.18", "mean_bader_charge_e": -0.66, "work_function_eV": 3.32, "largest_move_of_a_slab_atom_Å": 1.73, "the_last_copy_is_bonded": "C to 1 Si; H to 1 Nb", "the_last_copy's_wavenumbers_cm-1": "254 320 365 562 697 806 1253 1344 1491 2694 3005 3085", "structure_Å": "C 9.16 3.23 1.99; C 0.76 2.72 0.48; C 9.86 7.19 1.33; C 8.93 0.25 1.49; C 1.51 7.34 1.41; C 10.28 10.09 1.63; C 7.22 9.80 0.52; C 3.69 3.19 1.65; C 6.41 3.77 1.16; C 7.02 6.57 1.58; C 4.10 6.27 0.28; C 3.23 0.44 1.17; C 5.91 -0.27 1.98; C 4.26 8.43 3.21; C 12.37 1.89 1.97; C 11.64 5.12 1.69; C 0.42 5.04 2.50; C -1.54 7.76 1.53"}}], "denser_layers": "The search stopped once further copies bound over 3.5 eV more weakly than a lone one on PET-MAD. ", "lower_structures": ["In rev-vdW-DF2, with 17 in the cell, a start in which one of the slab's atoms left its site ended 2.17 eV a cell lower, so that layer is at best metastable.", "In rev-vdW-DF2, with 18 in the cell, a start in which one of the slab's atoms left its site ended 2.73 eV a cell lower, so that layer is at best metastable."], "whether_the_methods_agree_on_further_copies": {"margin_eV": 0.05, "on_each_member's_sign": {"agree": 4, "disagree": 0}, "on_each_pair's_order": {"agree": 2, "disagree": 0, "too_close_to_tell": 4}}, "doubts": ["Some of these results are doubtful; see the notes after them."], "notes_on_the_results": {"doubts": ["With 10, 12, 14, 15, 17, 18 in the cell, atoms of the slab move by up to 1.7 Å, which the listed structures don't show. So those energies include a lifting of atoms or a rebuilding of the face, which wasn't searched for itself. They can lie several eV a cell above the lowest, so no further copy's energy is listed between such a row and the next."]}, "run_times": ["a search for a fragment's layers with the learned potential PET-MAD (167 atoms): 6,294 s on 16 vCPUs (AMD EPYC).", "anneals by molecular dynamics, and relaxations with a learned potential, and not DFT, 10 runs (91 to 159 atoms): 81 to 162 s each on one shared H100.", "relaxations with a learned potential, and not DFT, 10 runs (91 to 159 atoms): 1 to 3 s each on one shared H100.", "rev-vdW-DF2 relaxation of a slab in our DFT code, 41 runs (87 to 159 atoms): 33 to 1,136 s each on 16 vCPUs (AMD EPYC, Intel Xeon).", "rev-vdW-DF2 single point on a slab in our DFT code, with a search for lower electronic states, 12 runs (87 to 159 atoms): 16 to 426 s each on 16 vCPUs (AMD EPYC).", "r²SCAN+rVV10 single point on a slab in our DFT code, with a search for lower electronic states, 11 runs (87 to 159 atoms): 89 to 289 s each on 16 vCPUs (AMD EPYC).", "optB88-vdW single point on a slab in our DFT code, with a search for lower electronic states, 11 runs (87 to 159 atoms): 48 to 95 s each on 16 vCPUs (AMD EPYC).", "RPBE single point on a slab in our DFT code, with a search for lower electronic states, 11 runs (87 to 159 atoms): 24 to 74 s each on 16 vCPUs (AMD EPYC).", "rev-vdW-DF2 force constants of an adsorbate by finite differences in our DFT code, 10 runs (91 to 159 atoms): 353 to 644 s each on 16 vCPUs (AMD EPYC)."]}